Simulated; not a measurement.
{"formula": "SrCdInGa2", "space_group": "I-4m2", "property": "relaxed structure and formation energy", "method": {"name": "r²SCAN", "program": "dft", "known_error": "On alloys and other crystals with few anions or none in our tests, it missed measured formation enthalpies by 0.05 eV per atom and volumes by 1.5% on average. Its competing phases and elements may have used any of our builds. Put on one zero, their energies agreed within 0.13 meV per atom in nine of ten, but about one magnetic run in fifty ended in another state."}, "notes": ["A learned potential took the relaxation's first steps, and DFT finished it. No distortion of lower symmetry was looked for, except any that an order of spins or orbitals brings, so the crystal may be unstable against one.", "The hull is built from a list of measured and predicted phases of these elements, in the same method. Most of those were relaxed by a learned potential and then loosely by DFT, which in a few left the potential's cell as it was.", "The states at the Fermi level are averaged over about 0.1 eV.", "Our list of phases has no other structure of this formula, so none was compared."], "structure": {"cell": {"a": 4.531, "c": 11.57}, "sites": [["Sr", "2a", 0, 0, 0], ["Cd", "2c", 0, 0.5, 0.25], ["In", "2d", 0, 0.5, 0.75], ["Ga", "4e", 0, 0, 0.3926]], "relaxed_in": "r²SCAN", "before_relaxation": {"source": "a calculated one from the Alexandria database", "space_group": "I-4m2", "cell": {"a": 4.608, "c": 11.574}, "sites": [["Sr", "2a", 0, 0, 0], ["Cd", "2c", 0, 0.5, 0.25], ["In", "2d", 0, 0.5, 0.75], ["Ga", "4e", 0, 0, 0.392]]}}, "values": {"formation_energy_eV_per_atom": -0.445, "energy_above_hull_meV_per_atom": 0, "cohesive_energy_eV_per_atom": 2.63, "band_gap_eV": 0.0, "states_at_fermi_level_per_eV_per_atom": 0.23, "unenhanced_sommerfeld_coefficient_mJ_per_K2_per_mol_of_atoms": 0.54, "density_g_per_cm3": 6.35, "volume_Å3_per_atom": 23.75, "magnetic_order": "none", "dimensions_of_bonding": 3, "is_polar": false, "nearest_neighbours_Å": {"Ga–Ga": 2.49, "Cd–Ga": 2.8, "In–Ga": 2.8, "Sr–Ga": 3.44}, "neighbours": {"Sr": "8 Ga at 3.44 Å, 4 Cd at 3.67 Å and 4 In at 3.67 Å", "Cd": "4 Ga at 2.80 Å, 4 In at 3.20 Å and 4 Sr at 3.67 Å [distorted cuboctahedron]", "In": "4 Ga at 2.80 Å, 4 Cd at 3.20 Å and 4 Sr at 3.67 Å [distorted cuboctahedron]", "Ga": "1 Ga at 2.49 Å, 2 Cd at 2.80 Å, 2 In at 2.80 Å and 4 Sr at 3.44 Å"}, "lowest_mixture_of_other_formulas": [{"formula": "SrGa4", "space_group": "I4/mmm", "share_of_atoms": 0.5, "formation_energy_eV_per_atom": -0.479, "structure_is_from": "the Materials Project"}, {"formula": "SrCd11", "space_group": "I4_1/amd", "share_of_atoms": 0.185, "formation_energy_eV_per_atom": -0.167, "structure_is_from": "the Materials Project"}, {"formula": "SrIn2", "space_group": "P6_3/mmc", "share_of_atoms": 0.162, "formation_energy_eV_per_atom": -0.621, "structure_is_from": "the Materials Project"}, {"formula": "SrCdIn3", "space_group": "I4mm", "share_of_atoms": 0.154, "formation_energy_eV_per_atom": -0.41, "structure_is_by_analogy": true}], "energy_above_that_mixture_meV_per_atom": -11}, "notes_on_the_results": {"notes": ["The formation energy is relative to fcc Sr (ferromagnetic in r²SCAN, unlike the real metal; the moments lower that metal by about 8 meV per Sr atom), hcp Cd, tetragonal In and α-Ga.", "The relaxed crystal is itself among the listed phases, one from Alexandria.", "No moments survive from a start with parallel spins."]}, "run_times": {"relaxation_and_ground_state": ["The learned potential PET-MAD, first guess at the structure, which DFT may not use (5 atoms): 13 s on 4 vCPUs (Intel Xeon).", "r²SCAN single point, 4 runs (5 atoms): from 9 s (256 k-points, light settings) to 27 s (864 k-points) on 4 vCPUs (Intel Xeon), summing to 62 s.", "r²SCAN relaxation (5 atoms, 400 k-points, 5 steps): 18 s on 4 vCPUs (Intel Xeon).", "r²SCAN relaxation (5 atoms, 864 k-points, 5 steps): 11 s on 16 vCPUs (Intel Xeon).", "r²SCAN single point with band energies (5 atoms, 400 k-points, bands at 153 k-points): 35 s on 4 vCPUs (Intel Xeon).", "Together these used 11 vCPU-minutes."]}}